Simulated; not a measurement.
{"formula": "CrPSe", "space_group": "P2_13", "property": "electric field gradients and quadrupole couplings", "method": {"name": "r²SCAN", "program": "dft", "known_error": "In our tests on 74 crystals, none a known magnet or with a U, 83 quadrupole couplings lay typically 10% from the measured ones, but small ones can be far off, and in four salts with nearly degenerate d orbitals Fe's Mössbauer splittings were mostly 1.6 to 3 times too large."}, "notes": ["The gradients are for atoms at rest. Vzz is the tensor's principal value of largest size. A coupling is the size of eQVzz/h, for the isotope's tabulated quadrupole moment Q (Stone, IAEA, INDC(NDS)-0833, 2021).", "The gradients are those of the magnetic state, whose order, uneven filling of the orbitals or slight distortion can give a site a gradient or an asymmetry that the structure's symmetry forbids. Where it makes a site's atoms differ, the largest is given. An NQR line leaves out the hyperfine field of that order, which would split it.", "The remaining notes are on the crystal's structure and ground state.", "r²SCAN can choose the wrong magnetic order, or give one to a crystal that really has none."], "caution": "The crystal's structure or ground state is in some doubt; see the notes after the results.", "values": {"sites": {"Cr": {"Vzz_1e21_V_per_m2": -0.137, "asymmetry": 0.0, "Vzz_axis": "along ⟨111⟩", "isotope": "53Cr", "quadrupole_coupling_size_MHz": 0.496, "highest_NQR_line_MHz": 0.248}, "P": {"Vzz_1e21_V_per_m2": 13.5, "asymmetry": 0.0}, "Se": {"Vzz_1e21_V_per_m2": 26.9, "asymmetry": 0.0}}}, "structure": {"cell": {"a": 5.988}, "sites": [["Cr", "4a", 0.0115, 0.0115, 0.0115], ["P", "4a", 0.6106, 0.6106, 0.6106], ["Se", "4a", 0.3888, 0.3888, 0.3888]], "relaxed_in": "r²SCAN", "starting_structure": "a calculated one from the Alexandria database"}, "ground_state": {"method": "r²SCAN", "program": "dft", "energy_above_hull_meV_per_atom": 73, "magnetic_order": "ferromagnetic"}, "notes_on_the_results": {"notes": ["Among the atoms of Cr, Vzz lies along 4 different directions.", "By Löwdin's projections, Cr's d orbitals hold 4.79 electrons, and dxy + dx²−y² − (dxz + dyz)/2 − dz² is −0.02, with z along the axis of Vzz. These counts move charge from anions to cations, so they compare only between sites with like neighbours, and to about 0.03 electron. A positive imbalance makes Vzz more positive, but uneven p orbitals, which aren't counted, often outweigh it.", "The remaining notes are on the crystal's structure and ground state.", "Without a U, the gap in r²SCAN of a compound with moments on an open d shell can be several times too narrow."]}, "run_times": {"this_property": ["r²SCAN single point with electric field gradients (12 atoms, 250 k-points, spin-polarised): 57 s on 4 vCPUs (Intel Xeon).", "r²SCAN single point (12 atoms, 250 k-points, spin-polarised): 2.1 min on 4 vCPUs (Intel Xeon).", "Together these used 12 vCPU-minutes."]}}